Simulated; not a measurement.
{"material": "amorphous SiO₂/largely crystalline HfO₂ with an oxide layer of 50% Lu and 50% Mg", "family": "dipole layers between amorphous silica and largely crystalline hafnia", "design": {"dopant": "Mg", "codopant": "Lu", "share": 50}, "added_cations_1e14_per_cm2": {"Lu": 3.63, "Mg": 3.63}, "method": "Learned potentials made this structure. NEP89 quenched the two films, and PET-MAD relaxed them, and then, with every mass set to 25 u, melted the middle of the stack at 5000 K, held it at 3200 K for 4.5 ps, cooled it to 1400 K in 9 ps and then to 100 K, and relaxed it. r²SCAN at 500 eV (PAW, Γ point, dipole correction) then relaxed it for up to 12 steps, towards 0.12 eV/Å. Atoms tagged 0 stayed where the potentials put them, and those tagged 2 moved as one body. The undoped stacks' and crystalline oxides' values were calculated beforehand in the DFT code, with the same PAW files. A threshold shift is the vacuum step of a blank, which is the same stack with a layer of HfO₂, less this stack's.", "check_against_measurements": "This method missed its check: for six elements, differences between mean shifts were 0.32 V off, where 0.25 was allowed and predicting no change gives 0.44. That supports a large change's direction, and not its size. The other quantities are unchecked. No measured shift was compared for Lu.", "limits": "There is no silicon channel, gate metal or fixed charge, and the layer was put at the interface by hand. The potentials have no explicit long-range electrostatics. PET-MAD's energies favour large dipoles more than r²SCAN's do, so it probably exaggerates differences between layers. The slab's free faces can set its gap. The melt's height is fixed by an assumed volume for each oxide, which the added thickness mostly repeats.", "note": "This is one small glass. Its step scatters from glass to glass by 0.6 to 1.2 V, depending on the layer, so only the mean of many is a prediction. A state's shares are as the DFT code divides it among the atoms, and another division would give other shares.", "zero_of_the_shifts": "The blank only adds HfO₂ to HfO₂, which should shift nothing, yet its vacuum step lies 0.26 ± 0.05 V from that of the stack with no layer, for an unknown cause. So the zero of these shifts is unsure by about that much, and those from the blank were mostly more negative than the measured ones.", "threshold_shift_of_all_cells_V": {"mean": -0.289, "standard_error": 0.077, "cells": 128, "mean_from_the_stack_with_no_layer": -0.025}, "r2SCAN": {"vacuum_step_hafnia_less_silica_eV": -1.376, "slab_gap_eV": 3.996, "highest_filled_state_shares": {"O": 0.89, "Si": 0.03, "Hf": 0.0, "Mg": 0.0, "Lu": 0.07}, "lowest_empty_state_shares": {"O": 0.46, "Si": 0.0, "Hf": 0.53, "Mg": 0.01, "Lu": 0.0}, "threshold_shift_V": 0.205, "largest_force_left_eV_per_angstrom": 0.403, "dopants": {"Lu": {"effective_coordination_number": 5.26, "oxygen_bond_angstrom": 2.217, "share_of_its_oxygens_on_Si": 0.45, "share_of_its_oxygens_on_Hf": 0.64}, "Mg": {"effective_coordination_number": 4.1, "oxygen_bond_angstrom": 2.019, "share_of_its_oxygens_on_Si": 0.5, "share_of_its_oxygens_on_Hf": 0.72}}, "Si_O_Si_bridges": 41, "oxygens_on_one_Si": 14, "O_O_bonds": 0}, "structure_from_the_learned_potentials": {"cell_angstrom": [10.5, 10.5, 28.0], "elements": "O O O O O Si Si O O O O O O O Si O O Si O O O Si Si Si Si O O Si O O O Si O Si O O O O O O O Si O O O Si O Si O O Si Si O O Si O Si O O Si Si O O O Si O Si O O Si O Si Hf Hf Hf Hf Hf O O O O Hf O O Hf O Hf Hf Hf O O O O Hf O Hf O O O O O O O O O O O O O O O Hf Hf O Hf O Hf O O O Hf O Hf O O O O Hf O Hf O Hf Hf Hf O O O O O O O O O Hf Mg O O Mg O O O O O Lu O Lu O O Mg Mg Lu Lu", "tags": "111011110011111000011110100010110000011011011000010000010010110001100001212121212122212122111222111222212211211212212212111122111111212212212211111111111111111111", "positions_angstrom": [[1.022, 1.045, 14.834], [1.966, 7.712, 10.532], [2.114, 4.505, 9.973], [6.349, 4.383, 5.681], [6.945, 9.089, 9.001], [3.953, 5.915, 12.941], [2.108, 3.801, 11.418], [6.058, 4.601, 10.944], [3.03, 7.819, 6.033], [0.044, 4.913, 8.411], [0.466, 0.585, 9.539], [9.432, 1.568, 12.105], [8.241, 0.666, 9.803], [5.463, 2.758, 12.943], [1.685, 10.101, 14.432], [4.617, 9.996, 6.202], [5.6, 1.878, 5.687], [1.66, 4.864, 8.468], [2.139, 3.711, 7.435], [4.73, 5.447, 14.334], [7.203, 9.572, 11.658], [5.812, 3.104, 11.411], [2.452, 8.77, 9.414], [7.954, 4.515, 5.945], [6.251, 6.208, 10.988], [3.749, 8.804, 8.382], [10.024, 2.492, 7.367], [2.183, 3.877, 5.814], [4.905, 2.391, 10.286], [4.959, 3.397, 7.76], [1.2, 8.645, 15.1], [0.248, 4.502, 13.814], [3.728, 3.622, 5.385], [8.817, 10.15, 6.081], [9.662, 0.844, 5.35], [1.021, 2.878, 5.219], [1.15, 9.013, 8.38], [7.305, 2.439, 11.393], [6.347, 6.628, 9.397], [2.187, 6.271, 7.872], [3.061, 1.636, 8.724], [2.028, 1.008, 9.838], [5.723, 0.973, 8.16], [9.347, 8.87, 10.054], [2.734, 10.138, 10.299], [6.803, 7.678, 8.232], [1.872, 5.429, 5.406], [10.202, 9.527, 8.864], [5.679, 7.827, 7.063], [2.019, 2.125, 11.15], [5.149, 3.364, 6.133], [10.038, 2.383, 5.739], [9.385, 9.998, 7.582], [8.171, 4.303, 7.561], [5.798, 0.552, 6.578], [1.246, 9.958, 12.857], [9.48, 3.697, 8.309], [8.848, 3.365, 5.199], [9.221, 3.949, 13.973], [4.233, 8.568, 6.868], [7.829, 9.64, 10.227], [9.247, 3.121, 9.795], [7.244, 10.468, 6.198], [8.555, 5.945, 5.429], [9.135, 7.288, 6.148], [3.286, 4.512, 12.286], [4.648, 2.09, 8.723], [8.223, 7.359, 7.507], [0.26, 7.228, 6.326], [1.817, 6.752, 6.361], [8.934, 8.699, 5.346], [8.695, 1.907, 10.708], [1.077, 1.337, 22.365], [2.659, 5.591, 17.81], [3.671, 3.087, 21.28], [5.274, 10.407, 15.379], [8.92, 6.587, 21.257], [6.955, 5.166, 17.313], [2.555, 4.835, 20.984], [9.03, 6.596, 19.157], [7.8, 4.838, 20.972], [0.861, 2.476, 16.45], [5.042, 3.091, 22.753], [7.484, 10.081, 22.79], [6.336, 1.335, 22.376], [3.675, 10.337, 19.24], [3.672, 6.588, 21.277], [4.63, 1.368, 17.951], [8.918, 10.086, 21.256], [2.228, 3.084, 22.801], [9.303, 8.357, 13.695], [9.781, 5.716, 16.485], [4.488, 4.867, 17.041], [6.337, 4.836, 22.373], [10.286, 3.086, 22.732], [1.081, 4.834, 22.367], [0.28, 6.132, 13.801], [4.659, 1.789, 15.946], [0.984, 6.585, 18.367], [5.081, 1.343, 20.794], [5.082, 8.337, 20.793], [7.485, 6.587, 22.788], [2.227, 6.587, 22.794], [5.913, 7.789, 17.75], [7.801, 8.336, 20.969], [10.328, 1.34, 20.775], [1.384, 9.333, 18.556], [6.329, 2.576, 18.36], [10.329, 8.341, 20.777], [4.205, 9.833, 16.999], [3.964, 3.152, 19.085], [6.338, 8.334, 22.372], [9.894, 7.468, 15.298], [7.485, 3.088, 22.79], [1.08, 8.338, 22.364], [3.747, 6.485, 19.189], [3.67, 10.09, 21.276], [5.041, 10.09, 22.748], [8.812, 9.907, 19.093], [2.226, 10.087, 22.797], [8.213, 4.553, 15.711], [3.312, 10.031, 14.526], [4.116, 8.444, 18.377], [2.477, 1.592, 17.527], [10.287, 6.588, 22.731], [5.041, 6.588, 22.753], [10.486, 1.187, 17.819], [10.21, 8.25, 18.659], [6.907, 3.217, 15.116], [9.984, 4.921, 18.415], [7.546, 6.506, 15.113], [5.609, 4.347, 18.7], [8.918, 3.088, 21.257], [1.497, 0.708, 18.988], [2.553, 1.339, 20.982], [10.329, 4.835, 20.779], [8.98, 3.312, 19.201], [2.556, 8.34, 20.983], [5.079, 4.841, 20.794], [9.185, 8.46, 16.9], [10.285, 10.092, 22.73], [7.8, 1.336, 20.978], [9.365, 3.12, 16.687], [5.723, 6.508, 16.103], [3.286, 8.07, 14.996], [0.777, 3.909, 12.346], [4.867, 6.646, 11.809], [7.457, 9.06, 17.794], [7.436, 6.748, 11.885], [3.381, 7.213, 16.753], [1.194, 3.826, 14.947], [1.283, 4.038, 17.82], [6.872, 0.112, 14.223], [7.232, 8.288, 13.319], [2.836, 7.022, 13.363], [7.586, 1.97, 13.543], [6.571, 0.241, 17.228], [5.409, 8.245, 14.957], [4.999, 3.427, 14.793], [0.729, 1.372, 12.656], [1.042, 7.856, 12.426], [8.324, 1.556, 18.158]]}, "structure_after_r2SCAN": {"cell_angstrom": [10.5, 10.5, 28.0], "elements": "O O O O O Si Si O O O O O O O Si O O Si O O O Si Si Si Si O O Si O O O Si O Si O O O O O O O Si O O O Si O Si O O Si Si O O Si O Si O O Si Si O O O Si O Si O O Si O Si Hf Hf Hf Hf Hf O O O O Hf O O Hf O Hf Hf Hf O O O O Hf O Hf O O O O O O O O O O O O O O O Hf Hf O Hf O Hf O O O Hf O Hf O O O O Hf O Hf O Hf Hf Hf O O O O O O O O O Hf Mg O O Mg O O O O O Lu O Lu O O Mg Mg Lu Lu", "tags": "111011110011111000011110100010110000011011011000010000010010110001100001212121212122212122111222111222212211211212212212111122111111212212212211111111111111111111", "positions_angstrom": [[1.136, 0.928, 14.62], [1.961, 7.632, 10.436], [2.235, 4.48, 9.904], [6.349, 4.383, 5.681], [6.906, 9.069, 9.02], [3.992, 5.836, 12.732], [2.176, 3.741, 11.317], [6.201, 4.538, 10.999], [3.03, 7.819, 6.033], [0.044, 4.913, 8.411], [0.473, 0.565, 9.532], [9.447, 1.538, 12.037], [8.3, 0.666, 9.683], [5.484, 2.61, 12.904], [1.693, 9.959, 14.183], [4.617, 9.996, 6.202], [5.6, 1.878, 5.687], [1.66, 4.864, 8.468], [2.139, 3.711, 7.435], [4.884, 5.469, 14.07], [7.2, 9.735, 11.595], [5.83, 3.043, 11.39], [2.452, 8.736, 9.39], [7.954, 4.515, 5.945], [6.247, 6.155, 10.869], [3.749, 8.804, 8.382], [10.024, 2.492, 7.367], [2.183, 3.877, 5.814], [4.861, 2.426, 10.261], [4.959, 3.397, 7.76], [1.31, 8.53, 14.885], [0.331, 4.437, 13.602], [3.728, 3.622, 5.385], [8.817, 10.15, 6.081], [9.662, 0.844, 5.35], [1.021, 2.878, 5.219], [1.15, 9.013, 8.38], [7.287, 2.317, 11.308], [6.361, 6.526, 9.283], [2.187, 6.271, 7.872], [3.068, 1.586, 8.667], [2.05, 0.956, 9.788], [5.723, 0.973, 8.16], [9.33, 8.861, 10.037], [2.747, 10.097, 10.28], [6.803, 7.678, 8.232], [1.872, 5.429, 5.406], [10.202, 9.527, 8.864], [5.679, 7.827, 7.063], [2.058, 2.074, 11.087], [5.149, 3.364, 6.133], [10.038, 2.383, 5.739], [9.385, 9.998, 7.582], [8.171, 4.303, 7.561], [5.798, 0.552, 6.578], [1.207, 9.86, 12.636], [9.48, 3.697, 8.309], [8.848, 3.365, 5.199], [9.305, 3.932, 13.795], [4.233, 8.568, 6.868], [7.842, 9.677, 10.172], [9.252, 3.131, 9.793], [7.244, 10.468, 6.198], [8.555, 5.945, 5.429], [9.135, 7.288, 6.148], [3.375, 4.36, 12.212], [4.637, 2.086, 8.702], [8.223, 7.359, 7.507], [0.26, 7.228, 6.326], [1.817, 6.752, 6.361], [8.934, 8.699, 5.346], [8.708, 1.881, 10.646], [1.599, 1.359, 22.062], [3.05, 5.501, 17.547], [4.193, 3.109, 20.977], [5.179, 10.383, 14.853], [9.442, 6.609, 20.954], [7.235, 5.284, 17.07], [3.077, 4.858, 20.681], [9.49, 6.677, 18.885], [8.322, 4.86, 20.669], [1.116, 2.368, 16.183], [5.564, 3.113, 22.45], [8.006, 10.103, 22.487], [6.858, 1.357, 22.073], [4.145, 10.354, 18.932], [4.194, 6.611, 20.974], [5.228, 1.328, 17.725], [9.44, 10.109, 20.953], [2.751, 3.107, 22.498], [9.481, 8.292, 13.418], [10.021, 5.581, 16.325], [4.807, 4.796, 16.64], [6.859, 4.859, 22.07], [10.808, 3.109, 22.429], [1.603, 4.856, 22.064], [0.351, 6.053, 13.675], [5.055, 1.709, 15.726], [1.451, 6.56, 18.152], [5.604, 1.365, 20.492], [5.604, 8.359, 20.49], [8.007, 6.609, 22.485], [2.749, 6.609, 22.491], [6.169, 7.804, 17.393], [8.323, 8.358, 20.666], [10.851, 1.362, 20.472], [1.962, 9.278, 18.158], [6.796, 2.722, 18.042], [10.851, 8.363, 20.474], [4.592, 9.807, 16.624], [4.367, 3.182, 18.794], [6.86, 8.356, 22.069], [9.85, 7.318, 15.074], [8.007, 3.11, 22.487], [1.603, 8.36, 22.061], [4.249, 6.424, 18.863], [4.192, 10.112, 20.973], [5.563, 10.112, 22.445], [9.36, 9.874, 18.858], [2.748, 10.11, 22.494], [8.458, 4.37, 15.637], [3.328, 9.925, 14.147], [4.337, 8.448, 18.021], [2.848, 1.578, 17.185], [10.81, 6.61, 22.428], [5.563, 6.611, 22.45], [10.901, 1.115, 17.627], [10.695, 8.3, 18.331], [7.006, 3.33, 14.922], [10.463, 4.998, 18.241], [7.839, 6.572, 14.9], [5.953, 4.426, 18.396], [9.44, 3.11, 20.954], [2.013, 0.694, 18.665], [3.075, 1.361, 20.679], [10.851, 4.857, 20.476], [9.478, 3.346, 18.89], [3.078, 8.363, 20.68], [5.601, 4.864, 20.491], [9.479, 8.421, 16.708], [10.807, 10.115, 22.427], [8.322, 1.358, 20.676], [9.539, 2.763, 16.276], [5.955, 6.533, 15.784], [3.354, 7.938, 14.699], [0.787, 3.981, 12.09], [4.787, 6.549, 11.514], [7.783, 8.961, 17.777], [7.38, 6.844, 11.73], [3.661, 7.153, 16.459], [1.336, 3.687, 14.626], [1.623, 4.012, 17.449], [7.031, 0.063, 14.176], [7.386, 8.374, 13.166], [2.836, 6.886, 13.147], [7.67, 1.941, 13.465], [6.941, 0.232, 17.629], [5.514, 8.206, 14.573], [5.113, 3.494, 14.703], [0.747, 1.257, 12.501], [0.959, 7.739, 12.292], [8.746, 1.496, 18.021]]}, "run_times": ["melt and quench of 2 cells with the learned potential PET-MAD, 64 runs (162 atoms): 2,270 to 4,951 s each on 4 vCPUs (AMD EPYC, Intel Xeon).", "r²SCAN relaxation, 128 runs (162 atoms): 87 to 965 s each on 16 vCPUs (AMD EPYC, Intel Xeon).", "HSE06 single point, 4 runs (162 atoms): 624 to 1,263 s each on 16 vCPUs (AMD EPYC, Intel Xeon)."]}